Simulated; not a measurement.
{"formula": "PrBO3", "space_group": "Pnma", "property": "point defect", "of": {"defect": "Si on B's site"}, "method": {"name": "HSE06 supercell at one k-point, with the atoms held where r²SCAN left them after a search in PBEsol, and corrected for its size", "program": "VASP 6.6.1, with our DFT code for the band gap and the permittivities, and pydefect 0.10.1 for the correction"}, "notes": ["Charges from +1 to −1 were calculated, in a supercell of 80 atoms whose images lie 10.1 Å apart. There, at one mean-value k-point, away from Γ, VASP relaxed eleven defect structures with PBEsol, and then, with r²SCAN, the best at each charge that the defect held. A relaxation stops, often at its first step in the second functional, once it is predicted to gain under 4 meV more in the first or 8 meV in the second, and that gain is counted. One that runs out of steps may have up to 50 meV left. The size correction (after Kumagai and Oba) uses a static permittivity of 11.2 to 14.6 by axis.", "Only the nearest neighbours are listed, so longer bonds may be left out.", "The remaining notes are on the crystal's structure and ground state.", "Pr is calculated as trivalent, with its 4f electrons held in the core, so their moment and levels are left out. Its PAW file is pslibrary's, regenerated with an added f projector that was set by agreement with VASP.", "Pr's filled 4f level can really lie above the anions' bands, and narrow the gap greatly.", "The gap in r²SCAN is usually too narrow, unless a real 4f level lies inside it."], "caution": "Some of these results are doubtful; see the notes after them.", "structure": {"cell": {"a": 5.799, "b": 5.074, "c": 8.178}, "sites": [["Pr", "4c", 0.2428, 0.25, 0.0846], ["B", "4c", 0.0837, 0.25, 0.7384], ["O", "4c", 0.0992, 0.25, 0.5717], ["O", "8d", 0.0878, 0.0167, 0.8234]], "relaxed_in": "r²SCAN", "starting_structure": "a calculated one from the Materials Project"}, "values": {"host_band_gap_eV": 6.34, "stable_charges": [1, -1], "further_charges_may_be_stable": true, "transition_levels": [{"charges": "+1/-1", "above_valence_band_eV": 3.76, "below_conduction_band_eV": 2.59}]}, "ground_state": {"method": "r²SCAN", "program": "our DFT code", "energy_above_hull_meV_per_atom": 0, "magnetic_order_without_4f_moments": "none"}, "notes_on_the_results": {"notes": ["VASP then ran HSE06 on three of the defect's structures and on the perfect cell, with the atoms held. Those are the states that were stable in r²SCAN or might become so, and the hybrid hasn't tested any other charge. The valence-band top is the perfect cell's highest level, moved by r²SCAN's step from its k-point to the true top, and the gap of 6.3 eV is HSE06's by our DFT code. The 4f electrons of Pr are held in the core, so any band edge, level or trapping that they would bring is left out.", "As the Fermi level rises through the gap, the defect's charge goes from +1 to −1. (+1/−1) lies 3.76 eV above the valence-band top and 2.59 eV below the conduction-band bottom. It takes more than one electron at once, but there the charge 0 lies 0.04 eV higher, so near that a negative U isn't shown.", "Counting from the valence-band top, the study from r²SCAN's energies, in the same gap, has (+1/0) at 3.70 eV; (0/−1) at 3.82 eV.", "At a charge of +1, it has 3 O at 1.56 Å, where B had 3 O at 1.37 Å. At a charge of −1, it has 3 O at 1.63 Å, where B had 3 O at 1.37 Å, and lies 0.5 Å off the site.", "HSE06 often makes so wide a gap too narrow, by a few tenths of an eV or, in the widest, by over 2 eV, so levels may lie further from one edge or both than is given, and one just inside the true gap may be missed.", "The remaining notes are on the crystal's structure and ground state.", "Only estimates put some other structures of this formula higher, so one may still be lower. They rest on stored DFT results in VASP's r²SCAN, shifted by a fit to the scale of our DFT code's r²SCAN. Only the shift depends on structures that a learned potential relaxed."], "on_the_method": {"known_error": "Twenty donors' levels were 0.13 eV from measured ones on average, but the eight deeper than 0.1 eV were 0.3 off and the worst 1.2."}}, "run_times": {"this_property": ["Our DFT code, r²SCAN single point (20 atoms, 36 k-points): 9 s on 4 vCPUs (AMD EPYC).", "Our DFT code, HSE06 single point with band energies (20 atoms, 24 k-points, bands at 1 k-point): 40 s on 16 vCPUs (AMD EPYC).", "Our DFT code, r²SCAN single point with band energies (20 atoms, 90 k-points, bands at 4 k-points): 12 s on 4 vCPUs (AMD EPYC).", "Our DFT code, r²SCAN DFPT Γ-point phonons, permittivity and Born charges with their ground state (20 atoms, 36 k-points, 144-point k-mesh for the field's response in a reduced basis): 3.3 min on 16 vCPUs (AMD EPYC).", "pydefect, finite-size charge corrections, 12 runs: 2 to 4 s each on 4 vCPUs, summing to 30 s.", "Its runs, timed or not, include those on the perfect crystal, and the semilocal search for the defect's structures."]}}